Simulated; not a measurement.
{"step": "CCHCHCO* → CHCHC* + CO*", "face": "Ir(100)", "about": "Part of a network of reactions for the thermal atomic layer deposition of Ir on itself. The slab was cut from the crystal at rev-vdW-DF2's lattice (a = 3.859 Å), and is 7.7 Å thick, with its lowest 60% of atoms held. In rev-vdW-DF2 its surface energy is 22% above that of the lowest face that was tried, (111). In rev-vdW-DF2's tests of this slab with Cl, CO and an adatom, a finer k-mesh than the energies' moved an energy of adsorption by up to 0.009 eV (0.5%), a wider cell (where the site was the same) by 0.02 eV (0.9%), and more held layers by 0.06 eV (3.3%), where the percentages are of those energies' mean size. This face is as it was cut. A real clean Ir(100) takes on a denser, nearly hexagonal top layer, which many adsorbates undo, and which wasn't calculated.", "method": "Plane-wave PAW DFT in our DFT code. rev-vdW-DF2 made the structures and vibrations, from starts that learned potentials proposed, and r²SCAN+rVV10, optB88-vdW and RPBE are single points on those structures. optB88-vdW is close kin to rev-vdW-DF2, so their agreement shows little, and RPBE has no dispersion, so it binds large fragments too weakly. A star marks what is adsorbed. Each fragment is alone in its cell on a clean face, where a film that grows is crowded and rough. Energies are electronic, with no zero-point energy unless they say so. The slab is Ir80, with its lowest 48 atoms held, in a cell of 1.19 nm² by 25 Å, with a dipole correction. Its k-mesh is 2×2 shifted for structures and 3×3 shifted for energies, which are extrapolated from a Gaussian smearing of 0.2 eV. Each energy had a search for lower electronic states. rev-vdW-DF2's also tested for a magnet, and the other methods have spin only where it found one. Wavenumbers are with the slab held still, so by the reduced mass the stretch of a bond to one of its atoms is too low, by up to about half where that atom is much the lighter. Reactants and products are each at their lowest found, and apart, from runs that aren't among those timed here. Atoms count as bonded within 1.22 times the sum of their covalent radii plus 0.1 Å, and hollows of different stacking aren't told apart.", "search": "The learned potential PET-MAD began 18 scans and 40 guesses with the bonds half made, and refined the lowest, which it also tried at 24 other places. Another learned potential climbed from 32 copies of the lowest tops. DFT tried 3 of the lowest paths, and a lower one may exist. Moves between sites and conformers are taken to be faster than the step. One calculator jumped between all these structures, which is the likely cause of any warning on its trajectory's energy.", "known_errors": ["Against 15 barriers of small molecules on Ru, Rh, Ir and NiAl, derived from measurements (three are those of functionals that match molecular beams, one of them RPBE), the mean absolute error was 0.41 eV (46% of the mean size) in rev-vdW-DF2, 0.50 (55%) in r²SCAN+rVV10, 0.35 (39%) in optB88-vdW and 0.16 (18%) in RPBE. On average rev-vdW-DF2 put the 7 from the gas 0.56 eV (77%) too low, the 5 splittings on the surface 0.29 eV (31%) too low and the 3 recombinations 0.28 eV (22%) too high. In rev-vdW-DF2, 29 differences between them of over 0.2 eV (0.87 on average) were 58% off, and 86% had the right sign. So rev-vdW-DF2 missed our pass mark (0.2 eV and 25%, with differences under 50% off and 85% right in sign). RPBE met it. Trends between faces are barely tested. No measured case had a halogen, a precursor or a large ligand, or was on Mo or a silicide.", "A random 162 steps were searched again on PET-MAD alone, about three times as hard and from another seed. In rev-vdW-DF2 its top was over 0.1 eV lower (about 14% of a typical barrier) in 24, and that much higher in 11. Only 10 of the lower ones were converged saddles that lead to the products, and those were at most 0.5 eV lower.", "As a test of the program alone, VASP made r²SCAN+rVV10 single points on the same structures for 1099 steps of smaller fragments without spin. Its barriers differed from our DFT code's by a mean 0.004 eV (0.6% of their mean size), and by at most 0.03."], "outcome": "The top is a saddle that was converged on DFT's forces, with a negative curvature along its mode. DFT relaxations from its two sides gave the structures before and after it. Those could stop at 0.05 eV/Å, so either may be a shelf and no true minimum.", "top_above_the_reactants_eV": {"rev-vdW-DF2": 0.79, "r²SCAN+rVV10": 0.75, "optB88-vdW": 0.82, "RPBE": 0.77, "range": "0.07 eV, 9% of their mean size (0.07 eV without RPBE)"}, "reaction_energy_eV": {"rev-vdW-DF2": -0.69, "r²SCAN+rVV10": -0.83, "optB88-vdW": -0.7, "RPBE": -0.8, "range": "0.14 eV, 19% of their mean size (0.14 eV without RPBE)", "signs": "agree"}, "rates": {"about": "By transition-state theory, at kT/h over the highest in free energy of the top and the two sides, with no tunnelling, diffusion or count of equivalent paths. Where two fragments meet, a constant is per site, and is to be multiplied by both coverages. The adsorbate's atoms vibrate harmonically on a rigid slab, with imaginary modes and those under 50 cm⁻¹ raised to that, which understates the entropy of what is loosely bound.", "°C": [200, 300, 400], "forward": {"rev-vdW-DF2_zero_point_change_to_the_top_eV": -0.06, "rev-vdW-DF2_prefactor_over_the_top_at_300_°C_per_s": "1.5e+13", "log10_rate_constant_per_s": {"rev-vdW-DF2": [5.3, 6.8, 7.8], "r²SCAN+rVV10": [5.7, 7.1, 8.0], "optB88-vdW": [5.0, 6.5, 7.5], "RPBE": [5.5, 6.9, 7.9], "range": [0.7, 0.6, 0.5], "range_without_RPBE": [0.7, 0.6, 0.5]}}, "backward": {"rev-vdW-DF2_zero_point_change_to_the_top_eV": -0.01, "rev-vdW-DF2_prefactor_over_the_top_at_300_°C_per_s": "1.9e+12", "log10_rate_constant_per_s": {"rev-vdW-DF2": [-3.3, -0.6, 1.3], "r²SCAN+rVV10": [-4.5, -1.5, 0.5], "optB88-vdW": [-3.8, -1.0, 1.0], "RPBE": [-4.3, -1.4, 0.6], "range": [1.2, 0.9, 0.8], "range_without_RPBE": [1.2, 0.9, 0.8]}}}, "in_rev-vdW-DF2": {"apart": {"CCHCHCO*": "C to 4 Ir; C to 1 Ir; O to 1 Ir", "CHCHC*": "C to 2 Ir (×2); C to 1 Ir", "CO*": "C to 1 Ir"}, "along_the_path": {"before": {"eV_against_the_top_on_the_structures_mesh": -0.68, "parting_C4–C6_Å": 1.47, "bonded": "C to 4 Ir; C to 1 Ir (×3); O to 1 Ir"}, "top": {"eV_against_the_top_on_the_structures_mesh": 0.0, "parting_C4–C6_Å": 1.65, "bonded": "C to 2 Ir (×2); C to 1 Ir (×2)"}, "after": {"eV_against_the_top_on_the_structures_mesh": -1.28, "parting_C4–C6_Å": 2.88, "bonded": "C to 2 Ir (×3); C to 1 Ir"}}, "at_the_top": {"bonds_to_the_slab_Å": {"C1–Ir(s)": [1.93, 1.94], "C2–Ir(s)": [2.3], "C4–Ir(s)": [2.21, 2.3], "C6–Ir(s)": [1.9]}, "own_bonds_Å": {"C1–C2": 1.44, "C2–H3": 1.09, "C2–C4": 1.44, "C4–H5": 1.09, "C4–C6": 1.65, "C6–O7": 1.18}, "bader_charge_e": -0.48, "bader_charges_e": {"C1": -0.32, "C2": -0.05, "H3": 0.1, "C4": -0.19, "H5": 0.1, "C6": 0.93, "O7": -1.05}, "work_function_eV": {"clean": 5.81, "with_it": 5.52}, "d_band_centre_of_the_bonded_atoms_when_clean_eV": -2.02, "largest_move_of_a_slab_atom_Å": 0.25, "wavenumbers_cm-1": "201i 65 130 173 338 359 409 456 460 556 584 672 804 897 1022 1132 1193 1294 1818 3034 3064", "structure_Å": "C1 0.00 0.00 1.33; C2 -0.58 1.12 2.03; H3 -1.36 0.96 2.78; C4 0.06 2.40 1.89; H5 -0.28 3.27 2.47; C6 1.70 2.38 2.07; O7 2.29 2.44 3.10; Ir(s) -1.34 -0.59 0.06; Ir(s) 1.45 -0.51 0.16; Ir(s) -1.30 2.27 0.16; Ir(s) 1.60 2.32 0.17"}}, "run_times": ["a search for a fragment's poses with the learned potential PET-MAD (87 atoms): 1,590 s on 16 vCPUs (Intel Xeon).", "a search for a step's saddles with the learned potential PET-MAD (87 atoms): 1,328 s on 16 vCPUs (AMD EPYC).", "rev-vdW-DF2 search for a saddle and its ends in our DFT code, with the learned potential PET-MAD choosing the steps, 2 runs (87 atoms): 897 to 1,525 s each on 16 vCPUs (AMD EPYC, Intel Xeon).", "rev-vdW-DF2 relaxation of a slab in our DFT code (80 atoms): 58 s on 16 vCPUs (Intel Xeon).", "rev-vdW-DF2 single point on a slab in our DFT code, with a search for lower electronic states, 3 runs (80 to 87 atoms): 29 to 641 s each on 16 vCPUs (AMD EPYC).", "r²SCAN+rVV10 single point on a slab in our DFT code, with a search for lower electronic states, 2 runs (80 to 87 atoms): 193 to 646 s each on 16 vCPUs (AMD EPYC, Intel Xeon).", "optB88-vdW single point on a slab in our DFT code, with a search for lower electronic states, 2 runs (80 to 87 atoms): 49 to 72 s each on 16 vCPUs (AMD EPYC).", "RPBE single point on a slab in our DFT code, with a search for lower electronic states, 2 runs (80 to 87 atoms): 56 to 123 s each on 16 vCPUs (AMD EPYC, Intel Xeon).", "searches for saddles and their ends with a learned potential, and not DFT (87 atoms): 14 s on one shared H100.", "rev-vdW-DF2 force constants of an adsorbate by finite differences in our DFT code, 2 runs (87 atoms): 406 to 660 s each on 16 vCPUs (AMD EPYC)."]}